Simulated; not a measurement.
{"formula": "MnCuAuZn", "space_group": "F-43m", "property": "magnetic ground state among collinear orders", "method": {"name": "r²SCAN", "program": "dft", "known_error": "On metals of V to Ni other than oxides and halides in our tests, it told rightly whether a magnet has a net moment or is an antiferromagnet in 82 of 96, made strong magnets' net moments 14% too large on average, and gave moments to 13 of 22 that have no magnetic order. Its competing phases and elements may have used any of our builds. Put on one zero, their energies agreed within 0.13 meV per atom in nine of ten, but about one magnetic run in fifty ended in another state."}, "notes": ["The moments are spins alone, and a site's is that within a sphere whose radius is about 0.4 of its atom's shortest bond.", "The values with spin–orbit coupling rest on a further run, with no atom moved and the spins started along c. All the others leave it out.", "Moments that are too large can reverse the polarisation's sign, as they do in iron.", "In our tests r²SCAN made most magnetic metals' net moments too large, a few by over half. A weak moment can be several times too large, and even a large one may not be real."], "caution": "Some of these results are doubtful; see the notes after them.", "values": {"magnetic_order": "ferromagnetic", "kind_of_order_is_decided_in_this_method": true, "net_moment_μB_per_formula_unit": 4.04, "magnetisation_T": 0.82, "site_moments_μB": {"Mn": 4.0, "Au": 0.04, "Zn": -0.04}, "spin_polarisation_at_fermi_level_percent": -23, "with_spin_orbit": {"sizes_of_spin_moments_μB": {"Mn": 4.0}, "net_spin_moment_μB_per_formula_unit": 4.02}, "without_it_on_the_same_k_points": {"sizes_of_spin_moments_μB": {"Mn": 3.99}, "net_spin_moment_μB_per_formula_unit": 4.02}, "list_of_orders": [{"order": "parallel spins", "energy_meV_per_magnetic_atom": 0}, {"order": "spins opposed in 1/4 of the Mn–Mn pairs at 4.32 Å and half at 6.12 Å", "energy_meV_per_magnetic_atom": 45}, {"order": "spins opposed in half of the Mn–Mn pairs at 4.32 Å and all at 6.12 Å", "energy_meV_per_magnetic_atom": 94}, {"order": "spins opposed in 2/3 of the Mn–Mn pairs at 4.32 Å and 1/3 at 6.12 Å", "energy_meV_per_magnetic_atom": 97}]}, "structure": {"cell": {"a": 6.115}, "sites": [["Mn", "4a", 0, 0, 0], ["Cu", "4c", 0.25, 0.25, 0.25], ["Au", "4b", 0.5, 0.5, 0.5], ["Zn", "4d", 0.75, 0.75, 0.75]], "relaxed_in": "r²SCAN", "starting_structure": "a calculated one from the Open Quantum Materials Database"}, "ground_state": {"method": "r²SCAN", "program": "dft", "energy_above_hull_meV_per_atom": 74}, "notes_on_the_results": {"notes": ["By their coarse meshes of k-points, the list's energies can be several meV off.", "The polarisation is averaged over about 0.1 eV, and is negative since it favours the minority spin.", "This is the lowest state found from five collinear starts. The list's distances and energies, per Mn, are from rougher runs with fewer k-points, on the structure relaxed from parallel spins. With the two compared states relaxed and with the full k-points, the best other state of short period (spins opposed in half of the pairs at 4.32 Å and all at 6.12 Å) lies 80 meV per Mn higher. An order that turns over less often, as with two layers up and two down, or unevenly, as with one spin in four, lies closer to parallel spins, at +37 meV per Mn with the full k-points, but isn't counted as the best other state. The list leaves out further states, from +147 up."]}}